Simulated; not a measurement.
{"formula": "RbMn2Cl5", "space_group": "Cmcm", "property": "relaxed structure and formation energy", "method": {"name": "r²SCAN+U+rVV10 (U = 1.7 eV on Mn)", "program": "dft", "known_error": "On oxides and halides with a U in our tests, it missed measured formation enthalpies by 0.03 eV per atom and volumes by 2% on average. Its competing phases and elements may have used any of our builds. Put on one zero, their energies agreed within 0.13 meV per atom in nine of ten, but about one magnetic run in fifty ended in another state."}, "notes": ["A learned potential took the relaxation's first steps, and DFT finished it. No distortion of lower symmetry was looked for, except any that an order of spins or orbitals brings, so the crystal may be unstable against one.", "The hull is built from a list of measured and predicted phases of these elements, in the same method. Most of those were relaxed by a learned potential and then loosely by DFT, which in a few left the potential's cell as it was.", "The energies of the metals with a U, and of O₂, F₂ and Cl₂, each have a shift that is fitted to measured formation enthalpies.", "A label such as Cl1 counts that element's sites, in the structure's order.", "The formation energy is relative to bcc Rb, Mn's fitted energy and Cl₂'s fitted energy.", "Our list of phases has no other structure of this formula, so none was compared.", "Its gap is called direct or indirect in the zone of the magnetic cell, which is twice as large as the crystal's primitive cell and folds its bands.", "In our tests on five chlorides and bromides, the gap in r²SCAN with a U was up to 1.5 eV too narrow.", "r²SCAN+U+rVV10 can choose the wrong magnetic order, or give one to a crystal that really has none."], "structure": {"cell": {"a": 5.289, "b": 11.675, "c": 12.788}, "sites": [["Rb", "4c", 0, 0.0045, 0.25], ["Mn", "8f", 0, 0.3532, 0.0578], ["Cl", "4c", 0, 0.2887, 0.25], ["Cl", "8f", 0, 0.1614, 0.5349], ["Cl", "8f", 0, 0.4459, 0.6183]], "relaxed_in": "r²SCAN+U+rVV10 (U = 1.7 eV on Mn)", "before_relaxation": {"source": "a calculated one from the Alexandria database", "space_group": "Cmcm", "cell": {"a": 5.392, "b": 11.961, "c": 12.893}, "sites": [["Rb", "4c", 0, 0.0115, 0.25], ["Mn", "8f", 0, 0.3534, 0.0567], ["Cl", "4c", 0, 0.2941, 0.25], ["Cl", "8f", 0, 0.1675, 0.534], ["Cl", "8f", 0, 0.4505, 0.6159]]}}, "values": {"formation_energy_eV_per_atom": -1.785, "energy_above_hull_meV_per_atom": 37, "band_gap_eV": 4.28, "gap_is_direct": false, "least_direct_gap_eV": 4.33, "density_g_per_cm3": 3.13, "volume_Å3_per_atom": 24.68, "magnetic_order": "antiferromagnetic", "kind_of_order_is_decided_in_this_method": true, "net_moment_μB_per_formula_unit": 0.0, "dimensions_of_bonding": 3, "is_polar": false, "nearest_neighbours_Å": {"Mn–Cl": 2.47, "Rb–Cl": 3.19}, "neighbours": {"Rb": "9 Cl at 3.19 to 3.65 Å [2 more Cl at 4.08 Å]", "Mn": "6 Cl at 2.47 to 2.67 Å [MnCl₆ octahedron, angles 83 to 101°]", "Cl1": "2 Mn at 2.57 Å (146° apart) and 3 Rb (1 at 3.32 and 2 at 3.65 Å)", "Cl2": "3 Mn (1 at 2.53 and 2 at 2.67 Å) and 1 Rb at 3.36 Å", "Cl3": "2 Mn at 2.47 and 2.50 Å (97° apart) and 2 Rb at 3.19 Å"}, "shortest_distances_of_other_pairs_Å": {"Mn–Mn": 3.73}, "lowest_mixture_of_other_formulas": [{"formula": "RbMnCl3", "space_group": "P6_3/mmc", "share_of_atoms": 0.625, "formation_energy_eV_per_atom": -1.933, "structure_is_from": "the Materials Project"}, {"formula": "MnCl2", "space_group": "R-3m", "share_of_atoms": 0.375, "formation_energy_eV_per_atom": -1.635, "structure_is_from": "the Materials Project"}], "energy_above_that_mixture_meV_per_atom": 37}, "notes_on_the_results": {"notes": ["Through its 6 Cl, Mn shares edges with 3 Mn, and corners with 3 Mn (Mn–Cl–Mn 146 to 165°). That count leaves out Rb.", "The relaxed crystal is itself among the listed phases, one from Alexandria.", "Occupations of the d shells' natural orbitals, out of 1 for each spin, with U = 1.7 eV on Mn: Mn, majority 1.00 × 3, 0.99 × 2 and minority 0.11, 0.08, 0.03, 0.02 × 2."]}, "run_times": {"relaxation_and_ground_state": ["The learned potential PET-OMat, first guess at the structure, which DFT may not use (16 atoms): 11 s on 4 vCPUs (AMD EPYC).", "r²SCAN+U+rVV10 single point, 6 runs (16 atoms, 24 k-points, spin-polarised): from 23 s to 35 s (both of those: light settings) on 4 vCPUs (Intel Xeon), summing to 3.0 min.", "r²SCAN+U+rVV10 single point, 11 runs (spin-polarised): from 6 s (32 atoms, 12 k-points, light settings) to 87 s (32 atoms, 72 k-points) on 16 vCPUs, summing to 3.6 min.", "r²SCAN+U+rVV10 relaxation (16 atoms, 24 k-points, spin-polarised, 6 steps): 24 s on 16 vCPUs (Intel Xeon).", "r²SCAN+U+rVV10 single point with band energies, 3 runs (32 atoms, 72 k-points, spin-polarised): from 51 s (bands at 48 k-points) to 1.9 min (bands at 64 k-points) on 16 vCPUs, summing to 3.8 min.", "Together these used 2.3 vCPU-hours."]}}